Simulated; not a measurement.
{"formula": "BiTeO4", "space_group": "Cc", "property": "refractive index and optical absorption", "method": {"name": "r²SCAN by independent particles, moved to HSE06's gap, without excitons, local fields, phonons or spin–orbit coupling", "program": "dft", "known_error": "In our tests on 54 crystals with direct gaps over 1.2 eV, it missed the refractive index measured below the gap by 3% on average, while Abbe numbers were about a quarter too high, and absorption near the edge was often only half the measured."}, "notes": ["If p, d or f levels of Bi and Te form a band edge, spin–orbit coupling mixes them, which can brighten a weak or forbidden transition, though not one that parity forbids, and can shrink the spread between polarisations.", "The onsets share the error of HSE06's gap. In our tests on 56 compounds of Tl, Pb or Bi, HSE06 without spin–orbit coupling missed the measured gap by 0.5 eV on average, and was usually too wide.", "Coordinates of k are in the reciprocal axes of the conventional cell.", "The remaining notes are on the crystal's structure and ground state.", "With spin–orbit coupling a gap in r²SCAN is usually too narrow, so it needn't be nearer the real one than the gap without."], "caution": "Some of these results are doubtful; see the notes after them.", "structure": {"cell": {"a": 12.84, "b": 5.606, "c": 10.297, "beta": 114.69}, "sites": [["Bi", "4a", 0, 0.0352, 0], ["Bi", "4a", 0.2248, 0.4554, 0.5849], ["Te", "4a", 0.0027, 0.4919, 0.239], ["Te", "4a", 0.2727, 0.0803, 0.8569], ["O", "4a", 0.0747, 0.2796, 0.4003], ["O", "4a", 0.1034, 0.2648, 0.8593], ["O", "4a", 0.1056, 0.3786, 0.16], ["O", "4a", 0.1845, 0.101, 0.6517], ["O", "4a", 0.3165, 0.3961, 0.8394], ["O", "4a", 0.3933, 0.0912, 0.3226], ["O", "4a", 0.4032, 0.2546, 0.626], ["O", "4a", 0.4291, 0.2161, 0.0873]], "relaxed_in": "r²SCAN", "starting_structure": "a calculated one from the Materials Project"}, "values": {"refractive_index_at_long_wavelengths": 2.24, "electronic_permittivity": 5.01, "refractive_index_at_589_nm": 2.32, "refractive_index_at_589_nm_by_polarisation": {"along b": 2.28, "at 3° from c": 2.28, "nearly perpendicular to the bc plane": 2.39}, "birefringence_at_long_wavelengths": 0.093, "birefringence_at_589_nm": 0.109, "abbe_number": 22, "onset_of_direct_absorption_at_1_per_μm_eV": 4.01, "onset_above_band_gap_eV": 0.19, "onset_of_direct_absorption_at_10_per_μm_eV": 4.27, "direct_absorption_at_589_nm_per_μm": 0, "efficiency_of_an_ideal_solar_cell_0.5_μm_thick_by_direct_absorption_percent": 0.0}, "ground_state": {"method": "r²SCAN", "program": "dft", "energy_above_hull_meV_per_atom": 0, "magnetic_order": "none"}, "notes_on_the_results": {"notes": ["Every transition is moved up by 0.76 eV, which makes the least direct gap 3.93 eV, as in HSE06. The band gap in HSE06 is 3.82 eV, and without phonons nothing is absorbed between the two.", "The transition across r²SCAN's least direct gap, at the zone-boundary point k = (0.5, 0.5, −0.5), is forbidden or nearly so: its Kane energy 2|p|²/m is under 0.01 eV. The first transition at that point whose mean Kane energy is 1 eV or more lies 1.20 eV higher.", "Some polarisation reaches 1 per μm at 3.97 eV, and at 4.10 eV all of them do, a spread of 0.13 eV. The first polarisation lies at 26° from a and the last along b, 90° apart.", "Up to 11 eV, the mean ε₂, smoothed, has peaks of 6.3 at 5.9 eV and 6.4 at 7.0 eV.", "Spin–orbit coupling, which is left out, narrows the least direct gap by 0.16 eV, and may move the onsets by as much.", "The remaining notes are on the crystal's structure and ground state.", "Without spin–orbit coupling, a wide gap in r²SCAN of an oxide of Bi is typically within about 10% of the measured edge of absorption."]}, "run_times": {"this_property": ["HSE06 single point with band energies (24 atoms, 24 k-points, bands at 2 k-points): 37 s on 16 vCPUs (AMD EPYC 9R45).", "r²SCAN single point with independent-particle optics, 2 runs (24 atoms, 60 k-points): 45 s (1 k-point for the optics, 38 empty bands) and 20 min (73 empty bands) on 4 vCPUs (AMD EPYC).", "Together these used 94 vCPU-minutes."]}}